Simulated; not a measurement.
{"formula": "Co5AlO8", "space_group": "R-3m", "property": "effective masses", "method": {"name": "r²SCAN+U without spin–orbit coupling or phonons, as the bare bands' conductivity masses, averaged over each edge's carriers at 300 K", "program": "The DFT code and BoltzTraP2 26.3.1"}, "notes": ["A carrier's mass is the harmonic mean over directions.", "The distance to the next band is the least at one k-point, among the states within 0.1 eV of the edge.", "The moments are held in their order, which a real crystal may have lost at 300 K. Another order, even of nearly the same energy, can halve or double a heavy mass.", "These masses can depend strongly on the U, and with the same U two codes differed by a quarter in one of our tests. Real carriers in such a crystal may hop as small polarons, which are left out.", "The remaining notes are on the crystal's structure and ground state.", "In our tests on oxides, the gap in r²SCAN with a U missed measured ones by 0.5 eV on average, and was about as often too wide as too narrow.", "r²SCAN+U can choose the wrong magnetic order, or give one to a crystal that really has none."], "caution": "Some of these results are doubtful; see the notes after them.", "structure": {"cell": {"a": 5.738, "c": 13.932}, "sites": [["Co", "6c", 0, 0, 0.3763], ["Co", "9d", 0.5, 0, 0.5], ["Al", "3a", 0, 0, 0], ["O", "6c", 0, 0, 0.2363], ["O", "18h", 0.1473, 0.8527, 0.0868]], "relaxed_in": "r²SCAN+U (U = 2.3 eV on Co)", "starting_structure": "a guess, made by putting other elements into another crystal's structure, and relaxing or resizing it with learned potentials"}, "values": {"electron_mass_mₑ": 1.1, "electron_masses_by_direction_mₑ": {"in the ab plane": 1.0, "along c": 1.2}, "electron_density_of_states_mass_mₑ": 2.2, "effective_density_of_conduction_states_at_300_K_per_cm3": 7.9e+19, "distance_to_the_next_conduction_band_of_its_spin_eV": 0.11, "hole_mass_mₑ": 7.4, "hole_masses_by_direction_mₑ": {"in the ab plane": 7.3, "along c": 7.6}, "hole_density_of_states_mass_mₑ": 17, "effective_density_of_valence_states_at_300_K_per_cm3": 1.8e+21, "distance_to_the_next_valence_band_of_its_spin_eV": 0.0}, "ground_state": {"method": "r²SCAN+U", "program": "dft", "energy_above_hull_meV_per_atom": 0, "magnetic_order": "antiferromagnetic"}, "notes_on_the_results": {"notes": ["The magnetic cell is twice as large as the crystal's primitive cell. That folds the bands, so the next band can be the same one, brought from another wavevector."], "on_the_method": {"known_error": "We have no test on magnets or on bands as narrow as its holes', whose masses depend strongly on the functional and the U, and whose real carriers often hop as small polarons."}}, "run_times": {"this_property": ["r²SCAN+U single point with band energies, 6 runs (28 atoms, 200 k-points, spin-polarised): from 15 s (bands at 1 k-point) to 86 s (bands at 320 k-points) on 16 vCPUs (AMD EPYC), summing to 4.9 min.", "BoltzTraP2, band interpolation and Boltzmann transport (28 atoms, 24 bands, 366 irreducible k-points): 14 s on 4 vCPUs (AMD EPYC).", "Together these used 80 vCPU-minutes."]}}